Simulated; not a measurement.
{"material": "amorphous SiO₂/largely crystalline HfO₂ with an oxide layer of 75% Sc and 25% Ag", "family": "dipole layers between amorphous silica and largely crystalline hafnia", "design": {"dopant": "Sc", "codopant": "Ag", "share": 25}, "added_cations_1e14_per_cm2": {"Ag": 1.81, "Sc": 5.44}, "method": "Learned potentials made this structure. NEP89 quenched the two films, and PET-MAD relaxed them, and then, with every mass set to 25 u, melted the middle of the stack at 5000 K, held it at 3200 K for 4.5 ps, cooled it to 1400 K in 9 ps and then to 100 K, and relaxed it. r²SCAN at 500 eV (PAW, Γ point, dipole correction) then relaxed it for up to 12 steps, towards 0.12 eV/Å. Atoms tagged 0 stayed where the potentials put them, and those tagged 2 moved as one body. The undoped stacks' and crystalline oxides' values were calculated beforehand in the DFT code, with the same PAW files. A threshold shift is the vacuum step of a blank, which is the same stack with a layer of HfO₂, less this stack's.", "check_against_measurements": "This method missed its check: for six elements, differences between mean shifts were 0.32 V off, where 0.25 was allowed and predicting no change gives 0.44. That supports a large change's direction, and not its size. The other quantities are unchecked. No measured shift was compared for Ag. Measured with Sc alone, in other stacks: −0.05 V for a whole film of its oxide, with fixed charge taken out (Adachi et al., ECS Transactions 11(4), 157, 2007).", "limits": "There is no silicon channel, gate metal or fixed charge, and the layer was put at the interface by hand. The potentials have no explicit long-range electrostatics. PET-MAD's energies favour large dipoles more than r²SCAN's do, so it probably exaggerates differences between layers. The slab's free faces can set its gap. The melt's height is fixed by an assumed volume for each oxide, which the added thickness mostly repeats.", "note": "This is one small glass. Its step scatters from glass to glass by 0.6 to 1.2 V, depending on the layer, so only the mean of many is a prediction. A state's shares are as the DFT code divides it among the atoms, and another division would give other shares.", "zero_of_the_shifts": "The blank only adds HfO₂ to HfO₂, which should shift nothing, yet its vacuum step lies 0.26 ± 0.05 V from that of the stack with no layer, for an unknown cause. So the zero of these shifts is unsure by about that much, and those from the blank were mostly more negative than the measured ones.", "threshold_shift_of_all_cells_V": {"mean": -0.388, "standard_error": 0.074, "cells": 125, "mean_from_the_stack_with_no_layer": -0.122}, "r2SCAN": {"vacuum_step_hafnia_less_silica_eV": -1.828, "slab_gap_eV": 3.671, "highest_filled_state_shares": {"O": 0.41, "Si": 0.01, "Hf": 0.0, "Ag": 0.56, "Sc": 0.01}, "lowest_empty_state_shares": {"O": 0.45, "Si": 0.01, "Hf": 0.09, "Ag": 0.35, "Sc": 0.1}, "threshold_shift_V": 0.821, "largest_force_left_eV_per_angstrom": 0.074, "dopants": {"Ag": {"effective_coordination_number": 3.7, "oxygen_bond_angstrom": 2.368, "share_of_its_oxygens_on_Si": 0.25, "share_of_its_oxygens_on_Hf": 0.75}, "Sc": {"effective_coordination_number": 4.87, "oxygen_bond_angstrom": 2.074, "share_of_its_oxygens_on_Si": 0.42, "share_of_its_oxygens_on_Hf": 0.62}}, "Si_O_Si_bridges": 42, "oxygens_on_one_Si": 12, "O_O_bonds": 0}, "structure_from_the_learned_potentials": {"cell_angstrom": [10.5, 10.5, 29.0], "elements": "O Si O Si O O O O O O Si O Si O O O O Si O Si O O O Si O O Si O O O O Si Si Si O O Si O Si O O O O O O O Si Si Si O Si O Si Si O Si O O O O Si O Si Si O O O O O O Si O O Hf O O Hf Hf Hf Hf O Hf O O Hf O Hf Hf Hf Hf O Hf O O O Hf O O Hf Hf O O O O O O O O O O O Hf Hf O O O O O Hf O Hf Hf O Hf Hf O O O Hf O O O O O O O Hf O O O O O O O O O O O O Ag Sc O Sc O Sc O Sc Sc O Sc O Ag", "tags": "011100111010010010100100011001100000111000110001110100000111101111111011211212222112122221111221122112222122121211212221211211122221121111121211111111111111111111", "positions_angstrom": [[3.092, 1.121, 7.814], [9.702, 0.733, 13.152], [5.56, 5.924, 9.547], [7.678, 8.447, 11.24], [2.183, 6.984, 6.023], [3.866, 6.94, 8.064], [1.66, 2.267, 9.726], [0.151, 6.568, 10.844], [2.385, 0.602, 12.322], [9.058, 6.115, 8.732], [1.382, 10.234, 11.429], [5.565, 9.463, 7.656], [1.804, 0.98, 8.78], [0.643, 4.557, 9.321], [3.583, 2.873, 6.0], [0.832, 9.074, 6.662], [10.491, 6.89, 13.484], [8.568, 6.41, 7.222], [1.786, 10.224, 9.843], [7.041, 9.083, 8.217], [3.903, 4.361, 8.297], [10.391, 0.338, 11.724], [1.005, 6.893, 8.335], [4.42, 4.039, 6.783], [9.868, 6.897, 6.332], [7.285, 6.888, 11.358], [7.014, 0.82, 11.867], [9.535, 0.22, 5.653], [8.294, 2.97, 8.283], [1.216, 3.682, 11.853], [1.328, 8.656, 11.963], [8.001, 0.454, 6.186], [0.483, 0.132, 6.388], [3.167, 1.306, 6.209], [6.786, 10.088, 5.448], [8.024, 4.979, 6.599], [3.891, 5.051, 12.148], [7.397, 4.27, 10.5], [5.412, 8.623, 15.529], [7.524, 7.674, 7.464], [7.779, 2.079, 6.008], [0.487, 0.898, 7.835], [7.311, 8.88, 9.743], [1.064, 4.274, 15.612], [7.997, 10.326, 7.715], [5.934, 3.531, 6.99], [3.774, 6.914, 6.419], [8.129, 2.919, 9.918], [0.657, 3.347, 10.398], [0.08, 1.978, 13.755], [7.532, 3.424, 6.931], [3.368, 5.578, 13.582], [3.947, 5.738, 9.17], [5.308, 9.598, 6.059], [4.627, 8.132, 5.708], [0.841, 7.464, 6.811], [4.285, 0.281, 5.641], [7.318, 1.576, 10.438], [6.939, 9.688, 12.0], [8.878, 4.16, 15.137], [4.906, 2.509, 13.175], [4.343, 5.45, 5.955], [0.068, 6.046, 9.338], [6.483, 5.58, 10.823], [9.618, 2.832, 10.515], [5.046, 7.682, 16.849], [3.878, 3.375, 12.202], [3.259, 5.599, 10.673], [8.19, 1.291, 12.881], [1.712, 0.873, 5.577], [0.02, 7.612, 12.067], [5.544, 1.288, 12.354], [3.719, 3.178, 21.545], [6.556, 4.866, 18.333], [7.828, 3.339, 17.786], [8.92, 8.424, 23.5], [3.74, 1.05, 16.045], [10.217, 3.173, 23.128], [2.305, 8.426, 22.027], [4.969, 3.174, 23.129], [6.44, 10.174, 21.737], [6.772, 1.407, 18.027], [2.649, 3.124, 17.851], [8.969, 6.673, 21.542], [9.338, 10.091, 19.42], [8.92, 1.426, 23.499], [10.216, 6.673, 23.127], [10.218, 10.172, 23.128], [7.554, 1.424, 22.024], [1.249, 4.834, 17.636], [2.476, 8.42, 19.856], [1.357, 1.348, 18.103], [8.288, 1.579, 16.008], [8.969, 10.172, 21.542], [3.671, 8.426, 23.503], [3.766, 3.354, 19.474], [10.423, 10.433, 17.504], [3.67, 4.93, 23.504], [2.304, 4.927, 22.028], [3.539, 6.726, 19.305], [4.374, 9.862, 15.32], [0.861, 4.924, 23.55], [3.67, 1.427, 23.502], [8.92, 4.925, 23.5], [1.192, 6.676, 21.739], [7.847, 4.816, 19.942], [8.97, 3.174, 21.541], [6.113, 8.423, 23.548], [10.443, 1.384, 19.664], [6.442, 3.173, 21.739], [0.044, 2.98, 17.706], [4.968, 10.173, 23.129], [7.123, 3.281, 15.53], [7.796, 8.459, 19.938], [6.112, 1.423, 23.55], [0.102, 6.358, 16.822], [1.191, 3.174, 21.74], [1.191, 10.176, 21.74], [7.555, 4.924, 22.024], [7.873, 1.51, 19.814], [2.304, 1.425, 22.028], [9.095, 6.719, 19.436], [10.255, 8.303, 19.295], [7.554, 8.424, 22.025], [3.805, 9.951, 19.452], [2.424, 4.976, 19.845], [9.655, 10.086, 14.282], [3.719, 10.175, 21.544], [4.968, 6.673, 23.128], [6.44, 6.673, 21.737], [3.72, 6.676, 21.544], [4.921, 5.229, 19.368], [5.481, 10.474, 18.508], [0.862, 8.424, 23.552], [2.937, 6.058, 17.393], [5.557, 2.839, 18.885], [9.258, 3.155, 19.39], [5.603, 1.888, 16.369], [5.05, 7.513, 14.395], [0.862, 1.423, 23.552], [1.695, 1.508, 16.008], [6.112, 4.922, 23.55], [4.95, 8.179, 19.453], [5.91, 4.812, 16.34], [6.928, 9.104, 15.847], [3.768, 2.06, 14.262], [7.562, 6.641, 18.075], [2.783, 1.415, 19.859], [7.936, 10.123, 17.968], [3.173, 8.003, 13.187], [10.359, 2.617, 15.655], [10.285, 5.025, 19.174], [10.259, 5.66, 15.005], [6.096, 3.314, 13.874], [8.725, 10.134, 16.007], [2.91, 0.003, 17.712], [1.995, 2.368, 13.072], [4.369, 6.049, 15.627], [9.209, 8.496, 11.712], [6.533, 8.528, 18.243], [5.487, 5.307, 12.057], [0.752, 8.418, 17.071]]}, "structure_after_r2SCAN": {"cell_angstrom": [10.5, 10.5, 29.0], "elements": "O Si O Si O O O O O O Si O Si O O O O Si O Si O O O Si O O Si O O O O Si Si Si O O Si O Si O O O O O O O Si Si Si O Si O Si Si O Si O O O O Si O Si Si O O O O O O Si O O Hf O O Hf Hf Hf Hf O Hf O O Hf O Hf Hf Hf Hf O Hf O O O Hf O O Hf Hf O O O O O O O O O O O Hf Hf O O O O O Hf O Hf Hf O Hf Hf O O O Hf O O O O O O O Hf O O O O O O O O O O O O Ag Sc O Sc O Sc O Sc Sc O Sc O Ag", "tags": "011100111010010010100100011001100000111000110001110100000111101111111011211212222112122221111221122112222122121211212221211211122221121111121211111111111111111111", "positions_angstrom": [[3.092, 1.121, 7.814], [9.65, 0.78, 12.972], [5.56, 5.908, 9.535], [7.655, 8.406, 11.214], [2.183, 6.984, 6.023], [3.866, 6.94, 8.064], [1.621, 2.254, 9.734], [0.152, 6.567, 10.848], [2.294, 0.637, 12.335], [9.058, 6.115, 8.732], [1.348, 10.285, 11.37], [5.565, 9.463, 7.656], [1.804, 0.98, 8.78], [0.638, 4.556, 9.317], [3.583, 2.873, 6.0], [0.832, 9.074, 6.662], [10.438, 7.044, 13.469], [8.568, 6.41, 7.222], [1.841, 10.219, 9.818], [7.041, 9.083, 8.217], [3.903, 4.361, 8.297], [10.346, 0.39, 11.549], [1.005, 6.893, 8.335], [4.42, 4.039, 6.783], [9.868, 6.897, 6.332], [7.338, 6.831, 11.34], [6.954, 0.745, 11.736], [9.535, 0.22, 5.653], [8.294, 2.97, 8.283], [1.23, 3.704, 11.843], [1.3, 8.707, 11.893], [8.001, 0.454, 6.186], [0.483, 0.132, 6.388], [3.167, 1.306, 6.209], [6.786, 10.088, 5.448], [8.024, 4.979, 6.599], [3.845, 5.054, 12.059], [7.32, 4.204, 10.518], [5.367, 8.72, 15.213], [7.524, 7.674, 7.464], [7.779, 2.079, 6.008], [0.487, 0.898, 7.835], [7.254, 8.859, 9.74], [0.835, 4.646, 15.456], [7.997, 10.326, 7.715], [5.934, 3.531, 6.99], [3.774, 6.914, 6.419], [8.113, 2.897, 9.908], [0.64, 3.355, 10.402], [-0.066, 2.077, 13.575], [7.532, 3.424, 6.931], [3.322, 5.485, 13.526], [3.947, 5.738, 9.17], [5.308, 9.598, 6.059], [4.627, 8.132, 5.708], [0.841, 7.464, 6.811], [4.285, 0.281, 5.641], [7.325, 1.508, 10.333], [6.88, 9.62, 11.983], [8.73, 4.396, 14.88], [4.882, 2.494, 12.862], [4.343, 5.45, 5.955], [0.068, 6.047, 9.336], [6.465, 5.558, 10.818], [9.589, 2.871, 10.539], [4.969, 7.793, 16.531], [3.883, 3.393, 11.931], [3.21, 5.668, 10.634], [8.102, 1.247, 12.764], [1.712, 0.873, 5.577], [0.002, 7.67, 12.01], [5.448, 1.195, 12.119], [3.645, 3.368, 21.168], [6.487, 5.054, 17.947], [7.737, 3.509, 17.443], [8.846, 8.614, 23.122], [3.741, 1.16, 15.806], [10.143, 3.363, 22.751], [2.231, 8.615, 21.65], [4.895, 3.363, 22.752], [6.366, 10.363, 21.36], [6.693, 1.59, 17.69], [2.541, 3.34, 17.535], [8.895, 6.862, 21.165], [9.249, 10.267, 19.061], [8.846, 1.616, 23.122], [10.142, 6.862, 22.75], [10.144, 10.362, 22.751], [7.48, 1.613, 21.647], [1.142, 5.019, 17.484], [2.405, 8.614, 19.475], [1.238, 1.534, 17.735], [8.226, 1.772, 15.682], [8.895, 10.362, 21.165], [3.597, 8.616, 23.126], [3.702, 3.553, 19.115], [10.302, 10.633, 17.149], [3.596, 5.12, 23.127], [2.23, 5.116, 21.651], [3.505, 6.944, 18.928], [4.358, 9.989, 15.041], [0.787, 5.113, 23.173], [3.596, 1.616, 23.125], [8.846, 5.115, 23.123], [1.118, 6.865, 21.362], [7.751, 5.02, 19.556], [8.896, 3.364, 21.164], [6.039, 8.612, 23.171], [10.366, 1.561, 19.328], [6.368, 3.363, 21.362], [-0.061, 3.174, 17.4], [4.894, 10.362, 22.752], [6.995, 3.43, 15.18], [7.737, 8.617, 19.542], [6.038, 1.613, 23.173], [-0.242, 6.575, 16.971], [1.117, 3.364, 21.363], [1.117, 10.365, 21.362], [7.481, 5.113, 21.647], [7.769, 1.68, 19.472], [2.23, 1.615, 21.651], [9.093, 6.881, 18.954], [10.199, 8.526, 18.986], [7.48, 8.614, 21.648], [3.713, 10.153, 19.084], [2.36, 5.192, 19.472], [9.702, 10.114, 14.076], [3.645, 10.364, 21.167], [4.894, 6.862, 22.751], [6.366, 6.863, 21.36], [3.646, 6.866, 21.167], [4.832, 5.416, 18.946], [5.282, 10.698, 17.975], [0.788, 8.614, 23.175], [2.764, 6.312, 17.061], [5.478, 3.013, 18.551], [9.152, 3.328, 19.06], [5.551, 2.094, 16.037], [4.975, 7.634, 14.066], [0.788, 1.613, 23.175], [1.704, 1.791, 15.628], [6.038, 5.112, 23.173], [4.887, 8.42, 19.101], [5.79, 4.954, 15.97], [6.887, 9.178, 15.539], [3.812, 2.126, 14.034], [7.477, 6.812, 17.666], [2.706, 1.597, 19.473], [7.811, 10.308, 17.636], [3.235, 8.274, 12.907], [10.171, 2.93, 15.363], [10.238, 5.104, 19.058], [9.962, 5.982, 15.023], [6.133, 3.291, 13.464], [8.678, 10.321, 15.719], [2.706, 0.092, 17.36], [1.932, 2.402, 13.132], [4.214, 6.152, 15.292], [9.197, 8.54, 11.616], [6.47, 8.687, 17.862], [5.424, 5.41, 12.04], [1.127, 8.582, 17.015]]}, "run_times": ["melt and quench of 2 cells with the learned potential PET-MAD, 64 runs (162 atoms): 1,986 to 4,595 s each on 4 vCPUs (AMD EPYC, Intel Xeon).", "r²SCAN relaxation, 125 runs (162 atoms): 136 to 668 s each on 16 vCPUs (AMD EPYC, Intel Xeon).", "HSE06 single point, 4 runs (162 atoms): 524 to 683 s each on 16 vCPUs (AMD EPYC)."]}